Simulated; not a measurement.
{"material": "amorphous SiO₂/largely crystalline HfO₂ with an oxide layer of V, at 3.6×10¹⁴ cations/cm²", "family": "thinner and thicker dipole layers between amorphous silica and largely crystalline hafnia", "design": {"dopant": "V", "codopant": null, "share": 50, "cations": 4}, "added_cations_1e14_per_cm2": {"V": 3.63}, "method": "Learned potentials made this structure. NEP89 quenched the two films, and PET-MAD relaxed them, and then, with every mass set to 25 u, melted the middle of the stack at 5000 K, held it at 3200 K for 4.5 ps, cooled it to 1400 K in 9 ps and then to 100 K, and relaxed it. r²SCAN at 500 eV (PAW, Γ point, dipole correction) then relaxed it for up to 12 steps, towards 0.12 eV/Å. Atoms tagged 0 stayed where the potentials put them, and those tagged 2 moved as one body. The undoped stacks' and crystalline oxides' values were calculated beforehand in the DFT code, with the same PAW files. A threshold shift is the vacuum step of a blank, which is the same stack with a layer of HfO₂, less this stack's. The blank's layer has as many cations as this one. What HSE06 adds to the blank is taken from a blank with eight. No cell was tested for whether bonds still join the silica to the hafnia.", "check_against_measurements": "At this dose the method failed its check. With La, Al and Y, mean shifts from the blank were 0.165 V off, where predicting no shift gives 0.166, though the three came out in the measured order. From the stack with no layer, which wasn't the check's zero, they were 0.05 V off. The measured values were interpolated or scaled from other doses, and the other elements and quantities are unchecked at this one. No measured shift was compared for V.", "limits": "There is no silicon channel, gate metal or fixed charge, and the layer was put at the interface by hand. The potentials have no explicit long-range electrostatics. PET-MAD's energies favour large dipoles more than r²SCAN's do, so it probably exaggerates differences between layers. The slab's free faces can set its gap. The melt's height is fixed by an assumed volume for each oxide, which the added thickness mostly repeats.", "note": "This is one small glass. Its step scatters from glass to glass by 0.6 to 1.2 V, depending on the layer, so only the mean of many is a prediction. A state's shares are as the DFT code divides it among the atoms, and another division would give other shares.", "zero_of_the_shifts": "The blank only adds HfO₂ to HfO₂, which should shift nothing, yet its vacuum step lies 0.21 ± 0.05 V from that of the stack with no layer, for an unknown cause. So the zero of these shifts is unsure by about that much, and those from the blank were mostly more negative than the measured ones. This layer's mean shift is negative from the blank and positive from the stack with no layer, so the calculation doesn't show which way it moves a threshold.", "threshold_shift_of_all_cells_V": {"mean": -0.183, "standard_error": 0.064, "cells": 127, "mean_from_the_stack_with_no_layer": 0.032}, "r2SCAN": {"vacuum_step_hafnia_less_silica_eV": -1.041, "slab_gap_eV": 1.308, "highest_filled_state_shares": {"Si": 0.0, "O": 0.96, "Hf": 0.04, "V": 0.0}, "lowest_empty_state_shares": {"Si": 0.01, "O": 0.23, "Hf": 0.02, "V": 0.75}, "threshold_shift_V": -1.366, "largest_force_left_eV_per_angstrom": 0.108, "dopants": {"V": {"effective_coordination_number": 3.53, "oxygen_bond_angstrom": 1.712, "share_of_its_oxygens_on_Si": 0.27, "share_of_its_oxygens_on_Hf": 0.6}}, "Si_O_Si_bridges": 42, "oxygens_on_one_Si": 12, "O_O_bonds": 0}, "structure_from_the_learned_potentials": {"cell_angstrom": [10.5, 10.5, 28.0], "elements": "Si O O O O O Si O O O O O Si Si O Si O O O Si O O O Si O Si Si Si O O Si Si O Si Si Si O O O Si Si O Si O O Si O O O O O Si O Si O O O O Si O Si O Si O O O O O O O O O O O O O O O Hf Hf O O O O O Hf Hf Hf Hf O O O O O O O Hf O Hf Hf O Hf O Hf Hf O O O O O Hf O O O O O O Hf O O O Hf O O Hf Hf O Hf O O Hf O Hf Hf O Hf O O O O O O Hf Hf O V O V O O V O O O O O O V", "tags": "11011111001111111000010010000111011000100000100000101010101000101110011111122212122121211121221121222221222111211212211212111112221221221112221111111111111111", "positions_angstrom": [[9.522, 0.099, 13.006], [0.288, 3.599, 14.389], [5.498, 1.942, 7.609], [2.524, 5.981, 12.85], [9.496, 1.662, 12.532], [3.5, 7.884, 9.736], [2.444, 6.786, 9.218], [1.804, 1.522, 13.813], [8.62, 5.064, 6.51], [3.021, 6.167, 7.816], [2.781, 0.219, 11.804], [4.935, 1.739, 11.969], [4.932, 8.339, 10.346], [9.077, 2.526, 11.217], [2.406, 6.322, 15.475], [6.398, 2.166, 12.465], [5.213, 7.346, 11.559], [2.45, 4.68, 5.606], [6.457, 4.384, 7.838], [3.416, 8.642, 6.07], [3.221, 0.674, 7.249], [8.401, 5.779, 9.027], [1.993, 8.897, 6.866], [6.089, 3.212, 6.787], [6.999, 5.13, 11.104], [8.752, 9.887, 7.132], [2.376, 6.126, 6.301], [6.188, 8.374, 7.621], [5.011, 3.895, 5.784], [3.756, 1.507, 9.694], [3.085, 5.49, 14.293], [4.106, 0.708, 11.059], [9.232, 0.253, 5.832], [8.483, 5.421, 10.605], [1.64, 3.094, 13.603], [0.744, 7.982, 7.393], [3.233, 3.182, 7.602], [9.786, 8.64, 7.304], [1.046, 7.56, 8.924], [7.53, 5.58, 7.625], [8.826, 3.444, 6.411], [0.48, 1.343, 7.449], [0.002, 1.269, 5.89], [3.533, 9.895, 5.04], [4.155, 4.556, 11.451], [3.462, 3.5, 6.003], [7.404, 2.807, 5.939], [4.726, 8.61, 7.004], [8.807, 0.345, 8.451], [3.287, 2.171, 5.096], [9.54, 7.773, 14.186], [3.953, 1.818, 8.151], [6.94, 0.897, 13.374], [2.821, 0.724, 5.643], [2.057, 5.612, 10.262], [9.991, 2.781, 5.483], [7.445, 2.327, 11.221], [9.069, 2.975, 7.953], [2.594, 4.907, 11.596], [6.768, 6.92, 7.203], [9.789, 1.638, 8.51], [0.836, 6.633, 6.463], [1.949, 0.028, 13.168], [7.237, 9.408, 6.958], [4.967, 9.892, 10.774], [10.026, 1.863, 10.073], [0.488, 10.022, 12.682], [3.229, 7.18, 5.389], [1.272, 0.677, 5.129], [9.363, 4.122, 11.072], [6.208, 3.518, 13.379], [6.107, 8.315, 9.224], [8.956, 7.328, 17.076], [6.292, 7.331, 17.036], [8.572, 1.746, 19.202], [10.099, 5.432, 22.911], [2.042, 5.438, 22.95], [7.61, 3.69, 21.142], [2.701, 8.707, 16.059], [0.894, 0.183, 22.531], [8.18, 0.092, 16.943], [10.137, 3.682, 20.953], [2.043, 8.932, 22.95], [3.657, 7.294, 17.368], [4.844, 5.444, 22.892], [7.587, 10.43, 18.912], [3.475, 8.937, 21.416], [8.228, 2.308, 17.342], [2.659, 5.504, 17.447], [3.428, 10.198, 17.05], [4.846, 1.944, 22.894], [1.162, 6.391, 18.284], [10.136, 7.184, 20.954], [4.885, 7.189, 20.933], [10.148, 1.918, 16.55], [7.259, 8.958, 15.178], [8.727, 5.44, 21.438], [7.112, 2.191, 15.596], [8.727, 1.94, 21.438], [0.895, 7.185, 22.532], [7.612, 7.192, 21.142], [6.135, 0.192, 22.525], [4.844, 8.942, 22.89], [9.396, 9.008, 15.94], [0.896, 3.684, 22.532], [2.356, 0.184, 21.132], [4.884, 3.687, 20.937], [8.892, 8.939, 19.301], [4.365, 4.131, 16.858], [3.651, 5.223, 19.2], [6.137, 3.691, 22.525], [8.867, 5.703, 19.2], [4.776, 8.078, 15.051], [7.284, 5.442, 22.955], [3.769, 2.086, 19.227], [2.359, 3.687, 21.135], [10.1, 8.94, 22.91], [5.594, 5.581, 12.321], [6.974, 5.54, 15.55], [2.046, 1.934, 22.95], [6.133, 1.366, 18.32], [6.137, 7.192, 22.522], [6.116, 5.672, 18.937], [1.693, 3.611, 12.054], [5.005, 7.458, 18.822], [7.61, 5.731, 17.582], [2.534, 9.503, 14.242], [3.476, 1.937, 21.418], [7.287, 1.943, 22.96], [7.609, 0.194, 21.144], [5.065, 3.698, 18.797], [7.284, 8.943, 22.956], [3.475, 5.439, 21.418], [4.394, 0.214, 18.69], [2.356, 7.187, 21.131], [8.727, 8.943, 21.436], [6.002, 9.245, 18.766], [2.849, 3.866, 14.388], [1.47, 3.876, 16.954], [4.883, 0.19, 20.937], [10.104, 1.934, 22.906], [10.135, 0.18, 20.951], [10.044, 7.233, 18.852], [5.865, 3.943, 15.454], [9.044, 6.701, 11.526], [0.076, 3.472, 16.146], [9.227, 0.05, 14.59], [6.259, 7.498, 15.286], [6.792, 3.776, 17.517], [7.041, 7.032, 13.44], [6.933, 0.415, 15.07], [0.744, 8.885, 16.546], [8.525, 9.416, 12.335], [4.74, 5.501, 14.305], [9.157, 4.217, 16.818], [5.402, 0.295, 15.374], [3.612, 8.925, 19.395], [8.535, 7.728, 12.853]]}, "structure_after_r2SCAN": {"cell_angstrom": [10.5, 10.5, 28.0], "elements": "Si O O O O O Si O O O O O Si Si O Si O O O Si O O O Si O Si Si Si O O Si Si O Si Si Si O O O Si Si O Si O O Si O O O O O Si O Si O O O O Si O Si O Si O O O O O O O O O O O O O O O Hf Hf O O O O O Hf Hf Hf Hf O O O O O O O Hf O Hf Hf O Hf O Hf Hf O O O O O Hf O O O O O O Hf O O O Hf O O Hf Hf O Hf O O Hf O Hf Hf O Hf O O O O O O Hf Hf O V O V O O V O O O O O O V", "tags": "11011111001111111000010010000111011000100000100000101010101000101110011111122212122121211121221121222221222111211212211212111112221221221112221111111111111111", "positions_angstrom": [[9.723, 0.312, 13.046], [0.45, 3.886, 14.499], [5.498, 1.942, 7.609], [2.69, 6.169, 12.895], [9.734, 1.862, 12.533], [3.535, 7.936, 9.725], [2.483, 6.826, 9.219], [1.939, 1.759, 13.994], [8.62, 5.064, 6.51], [3.021, 6.167, 7.816], [2.89, 0.574, 11.895], [5.162, 1.871, 11.928], [4.947, 8.433, 10.35], [9.248, 2.684, 11.213], [2.621, 6.596, 15.532], [6.567, 2.368, 12.516], [5.27, 7.479, 11.583], [2.45, 4.68, 5.606], [6.457, 4.384, 7.838], [3.416, 8.642, 6.07], [3.221, 0.674, 7.249], [8.41, 5.834, 9.023], [1.993, 8.897, 6.866], [6.089, 3.212, 6.787], [7.164, 5.283, 11.224], [8.752, 9.887, 7.132], [2.376, 6.126, 6.301], [6.188, 8.374, 7.621], [5.011, 3.895, 5.784], [3.817, 1.6, 9.707], [3.254, 5.728, 14.354], [4.227, 0.873, 11.088], [9.232, 0.253, 5.832], [8.608, 5.564, 10.615], [1.792, 3.325, 13.735], [0.744, 7.982, 7.393], [3.233, 3.182, 7.602], [9.786, 8.64, 7.304], [1.067, 7.569, 8.924], [7.53, 5.58, 7.625], [8.826, 3.444, 6.411], [0.48, 1.343, 7.449], [0.002, 1.269, 5.89], [3.533, 9.895, 5.04], [4.3, 4.705, 11.507], [3.462, 3.5, 6.003], [7.404, 2.807, 5.939], [4.726, 8.61, 7.004], [8.807, 0.345, 8.451], [3.287, 2.171, 5.096], [9.729, 7.98, 14.189], [3.953, 1.818, 8.151], [7.157, 1.158, 13.458], [2.821, 0.724, 5.643], [2.159, 5.684, 10.312], [9.991, 2.781, 5.483], [7.624, 2.523, 11.285], [9.069, 2.975, 7.953], [2.74, 5.06, 11.666], [6.768, 6.92, 7.203], [9.789, 1.638, 8.51], [0.836, 6.633, 6.463], [2.151, 0.299, 13.288], [7.237, 9.408, 6.958], [4.948, 9.978, 10.795], [10.084, 1.911, 10.054], [0.704, 10.212, 12.858], [3.229, 7.18, 5.389], [1.272, 0.677, 5.129], [9.544, 4.274, 11.009], [6.322, 3.706, 13.442], [6.115, 8.39, 9.224], [9.198, 7.66, 17.154], [6.526, 7.664, 17.116], [8.786, 2.112, 19.271], [10.36, 5.818, 22.997], [2.303, 5.824, 23.036], [7.871, 4.076, 21.228], [3.006, 9.078, 16.121], [1.155, 0.568, 22.617], [8.414, 0.392, 16.993], [10.397, 4.067, 21.04], [2.304, 9.317, 23.036], [3.892, 7.655, 17.426], [5.104, 5.83, 22.978], [7.846, 10.762, 18.996], [3.735, 9.322, 21.502], [8.386, 2.63, 17.424], [2.858, 5.882, 17.52], [3.69, 10.576, 17.12], [5.106, 2.329, 22.98], [1.413, 6.84, 18.358], [10.397, 7.57, 21.04], [5.146, 7.574, 21.02], [10.336, 2.255, 16.676], [7.514, 9.21, 15.231], [8.988, 5.825, 21.524], [7.263, 2.49, 15.674], [8.987, 2.325, 21.524], [1.155, 7.57, 22.619], [7.873, 7.577, 21.229], [6.396, 0.578, 22.612], [5.105, 9.327, 22.976], [9.646, 9.281, 15.974], [1.156, 4.069, 22.619], [2.617, 0.57, 21.218], [5.145, 4.073, 21.024], [9.168, 9.313, 19.378], [4.554, 4.49, 16.935], [3.876, 5.628, 19.276], [6.397, 4.076, 22.611], [9.092, 6.059, 19.277], [5.016, 8.307, 15.118], [7.545, 5.827, 23.041], [4.054, 2.458, 19.311], [2.619, 4.073, 21.222], [10.36, 9.326, 22.996], [5.717, 5.758, 12.369], [7.158, 5.853, 15.599], [2.306, 2.319, 23.036], [6.403, 1.663, 18.325], [6.397, 7.577, 22.608], [6.356, 6.034, 19.032], [1.847, 3.782, 12.174], [5.228, 7.82, 18.905], [7.836, 6.064, 17.664], [2.881, 9.797, 14.282], [3.736, 2.322, 21.504], [7.547, 2.329, 23.046], [7.869, 0.579, 21.23], [5.269, 4.107, 18.886], [7.544, 9.328, 23.042], [3.735, 5.824, 21.504], [4.657, 0.584, 18.766], [2.616, 7.572, 21.217], [8.987, 9.328, 21.523], [6.26, 9.579, 18.883], [3.012, 4.107, 14.489], [1.625, 4.259, 17.077], [5.144, 0.575, 21.023], [10.364, 2.319, 22.993], [10.395, 0.566, 21.037], [10.261, 7.59, 18.954], [6.035, 4.245, 15.533], [9.195, 6.868, 11.502], [0.251, 3.808, 16.257], [9.375, 0.317, 14.622], [6.514, 7.776, 15.362], [6.967, 4.124, 17.59], [7.229, 7.316, 13.426], [7.199, 0.703, 15.161], [1.016, 9.23, 16.479], [8.753, 9.634, 12.34], [4.907, 5.726, 14.342], [9.305, 4.551, 16.87], [5.675, 0.46, 15.444], [3.861, 9.3, 19.467], [8.738, 7.933, 12.844]]}, "run_times": ["melt and quench of 2 cells with the learned potential PET-MAD, 64 runs (158 atoms): 4,164 to 5,514 s each on 4 vCPUs (AMD EPYC).", "r²SCAN relaxation, 128 runs (158 atoms): 107 to 878 s each on 16 vCPUs (AMD EPYC, Intel Xeon).", "HSE06 single point, 4 runs (158 atoms): 490 to 1,251 s each on 16 vCPUs (AMD EPYC, Intel Xeon)."]}